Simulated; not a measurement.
{"formula": "Sr2CuO2Cl", "space_group": "R-3m", "property": "relaxed structure and formation energy", "method": {"name": "r²SCAN", "program": "dft", "known_error": "On oxides and halides in our tests, it missed measured formation enthalpies by 0.07 eV per atom and volumes by 1% on average. Its competing phases and elements may have used any of our builds. Put on one zero, their energies agreed within 0.13 meV per atom in nine of ten, but about one magnetic run in fifty ended in another state."}, "notes": ["A learned potential took the relaxation's first steps, and DFT finished it. No distortion of lower symmetry was looked for, except any that an order of spins or orbitals brings, so the crystal may be unstable against one.", "The hull is built from a list of measured and predicted phases of these elements, in the same method. Most of those were relaxed by a learned potential and then loosely by DFT, which in a few left the potential's cell as it was.", "In our tests the cohesive energies of 22 transition metals missed by 0.4 eV per atom on average, and a compound carries its elements' errors in proportion.", "The formation energy is relative to fcc Sr (ferromagnetic in r²SCAN, unlike the real metal; the moments lower that metal by about 8 meV per Sr atom), fcc Cu, O₂ molecules and Cl₂ molecules.", "r²SCAN binds monovalent Cu in oxides too weakly against divalent Cu and the metal, by about 0.1 eV for each Cu atom in our test against measurement. So it makes Cu₂O unstable against CuO and Cu, though the real one is stable.", "r²SCAN puts Cu's and Ag's filled d levels too high, so such a compound's gap is typically 0.8 to 1.5 eV too narrow, and can close."], "structure": {"cell": {"a": 4.012, "c": 27.456}, "sites": [["Sr", "6c", 0, 0, 0.2441], ["Cu", "3a", 0, 0, 0], ["O", "6c", 0, 0, 0.0653], ["Cl", "3b", 0, 0, 0.5]], "relaxed_in": "r²SCAN", "before_relaxation": {"source": "a measured one from the Crystallography Open Database", "space_group": "P3_121", "cell": {"a": 4.003, "c": 27.679}, "sites": [["Sr", "6c", 0, 0.3333, 0.4233], ["Cu", "3a", 0.327, 0, "1/3"], ["O", "6c", 0.011, 0.317, 0.732], ["Cl", "3b", 0.351, 0, "5/6"]]}}, "values": {"formation_energy_eV_per_atom": -2.385, "energy_above_hull_meV_per_atom": 0, "cohesive_energy_eV_per_atom": 4.8, "band_gap_eV": 2.86, "gap_is_direct": false, "least_direct_gap_eV": 2.93, "density_g_per_cm3": 3.99, "volume_Å3_per_atom": 21.26, "magnetic_order": "none", "dimensions_of_bonding": 3, "is_polar": false, "nearest_neighbours_Å": {"Cu–O": 1.79, "Sr–O": 2.41, "Sr–Cl": 3.14}, "neighbours": {"Sr": "3 O at 2.41 Å and 3 Cl at 3.14 Å [SrO₃Cl₃ octahedron, angles 79 to 113°]", "Cu": "2 O at 1.79 Å (180° apart)", "O": "1 Cu at 1.79 Å and 3 Sr at 2.41 Å", "Cl": "6 Sr at 3.14 Å"}, "shortest_distances_of_other_pairs_Å": {"Sr–Cu": 3.37}, "lowest_mixture_of_other_formulas": [{"formula": "Sr2CuO3", "space_group": "Immm", "share_of_atoms": 0.5, "formation_energy_eV_per_atom": -2.317, "structure_is_from": "the Materials Project"}, {"formula": "Sr4OCl6", "space_group": "P6_3mc", "share_of_atoms": 0.306, "formation_energy_eV_per_atom": -2.928, "structure_is_from": "the Materials Project"}, {"formula": "SrO", "space_group": "Fm-3m", "share_of_atoms": 0.111, "formation_energy_eV_per_atom": -2.976, "structure_is_from": "the Materials Project"}, {"formula": "Cu", "share_of_atoms": 0.083}], "energy_above_that_mixture_meV_per_atom": -1}, "measured": ["Measured at an unlisted temperature, in space group P3_121: a = 4.003 Å and c = 27.679 Å (Monatshefte für Chemie 116, 1, 1985; COD 2002855). The relaxed volume is 0.4% smaller. The relaxed crystal is more symmetric than the measured one: its cell's shape differs by strains of up to 0.7%, and its atoms are displaced by up to 0.10 Å. The measured crystal has three times as many atoms in its primitive cell.", "Measured on Sr2CuClO2 (P3121): volume 21.34 Å³/atom (diffraction)."], "notes_on_the_results": {"notes": ["The crystal's relaxation began in space group P3_121 with 18 atoms in the primitive cell, and ended within 0.03 Å of the higher symmetry of space group R-3m.", "Through its 3 O and 3 Cl, Sr shares edges with 9 Sr, and corners with 3 Sr (Sr–Cl–Sr 180°). That count leaves out Cu.", "No other structure of this formula was found to lie lower.", "No moments survive from a start with parallel spins.", "The band gap is indirect, from the zone-boundary point k = (0.5, 0, 0.5) to Γ. The least direct gap lies at the zone-boundary point k = (0.5, 0, 0.5). Here k is in the reciprocal axes of the conventional cell."]}, "run_times": {"relaxation_and_ground_state": ["r²SCAN single point (18 atoms, 36 k-points, spin-polarised): 3 s on one H100 GPU.", "r²SCAN single point, 2 runs (6 atoms): 5 s (392 k-points) and 7 s (100 k-points, spin-polarised) on 4 vCPUs.", "r²SCAN relaxation, 2 runs: 4 s (6 atoms, 100 k-points, 2 steps) and 35 s (18 atoms, 36 k-points, 7 steps) on 4 vCPUs (Intel Xeon 6975P-C).", "r²SCAN relaxation (18 atoms, 144 k-points, 2 steps): 9 s on 16 vCPUs (AMD EPYC).", "r²SCAN single point with band energies, 2 runs (6 atoms, 100 k-points): 4 s (bands at 8 k-points) and 39 s (bands at 50 k-points) on 4 vCPUs.", "Together these used 8.7 vCPU-minutes and 3 s of an H100."]}}